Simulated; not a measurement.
{"formula": "La2Y3Ir2", "space_group": "C2/m", "property": "plasma frequency and Fermi velocity", "method": {"name": "r²SCAN", "program": "The DFT code and BoltzTraP2 26.3.1", "known_error": "In our tests on 28 metals, its plasma frequencies missed the measured ones by 13% in the median and were mostly too high, most of all in the magnets Fe and FeSn, at 1.7 and 2.6 times the measured."}, "notes": ["BoltzTraP2 interpolated the bands from 2169 irreducible k-points. The sums over the Fermi surface are at 300 K, without spin–orbit coupling. The plasma frequency is Drude's, unscreened. All electrons are taken to have one mean free path λ, which isn't calculated. Correlations that make electrons heavier are left out.", "These are the figures of the magnetic order that is given, and can change much with that order."], "caution": "The crystal's structure or ground state is in some doubt; see the notes after the results.", "structure": {"cell": {"a": 12.535, "b": 3.842, "c": 9.253, "beta": 116.53}, "sites": [["La", "4i", 0.3273, 0, 0.1979], ["Y", "2a", 0, 0, 0], ["Y", "4i", 0.1205, 0, 0.4219], ["Ir", "4i", 0.3223, 0, 0.7557]], "relaxed_in": "r²SCAN", "starting_structure": "a calculated one from the Alexandria database"}, "values": {"plasma_frequency_eV": 2.54, "rms_fermi_velocity_1e5_m_per_s": 2.69, "resistivity_times_mean_free_path_1e-16_ohm_m2": 22.2, "lowest_plasma_frequency_eV": 2.48, "highest_plasma_frequency_eV": 2.61, "resistivity_times_mean_free_path_along_best_axis_1e-16_ohm_m2": 20.8, "resistivity_times_mean_free_path_along_worst_axis_1e-16_ohm_m2": 24.2, "spin_polarisation_of_current_percent": 0}, "ground_state": {"method": "r²SCAN", "program": "dft", "energy_above_hull_meV_per_atom": 29, "magnetic_order": "ferromagnetic", "kind_of_order_is_decided_in_this_method": false}, "notes_on_the_results": {"notes": ["The plasma frequency is 2.61 eV along b, 2.52 at 16° from [10−1] and 2.48 at 3° from [101], with a root mean square of 2.54.", "The resistivity times λ is 20.8 × 10⁻¹⁶ Ω m² along b, 22.1 at 15° from the normal to the ab plane and 24.2 at 15° from a, with a harmonic mean of 22.2.", "The mean plasma frequency is 1.79 eV for the majority spin and 1.79 eV for the minority spin, which add in squares. In these sums the two spins have 0.55 and 0.42 states per eV and atom, with root-mean-square velocities of 2.52 and 2.90 × 10⁵ m/s. With one relaxation time, the current's spin polarisation is 0%.", "The remaining notes are on the crystal's structure and ground state.", "The magnetic order is undecided, since a rougher run with opposed spins, which are slight within the atomic spheres, ended near or below parallel spins and wasn't followed up. DFT often gives a metal weak moments that the real one lacks, so this one's may not be real.", "The moments vanish in a run with spin–orbit coupling, so the magnetic order that is given may exist only without it."]}, "run_times": {"this_property": ["r²SCAN single point with band energies, 9 runs (7 atoms, 432 k-points, spin-polarised): from 49 s (bands at 320 k-points) to 66 s (bands at 765 k-points) on 16 vCPUs (AMD EPYC), summing to 8.1 min.", "BoltzTraP2, band interpolation and Boltzmann transport, 4 runs (7 atoms): from 4 s (12 bands, 111 irreducible k-points) to 17 s (13 bands, 2,169 irreducible k-points) on 4 vCPUs (AMD EPYC), summing to 30 s.", "Together these used 2.2 vCPU-hours."]}}